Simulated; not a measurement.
{"series": "dissociative adsorption, as the face changes (reaction: SiH₂Cl₂(g) → SiHCl₂* + H*; crystal: Ge; cover of the other sites: H)", "what_changes": "the face", "about": "These values are gathered from the members' own records, and the series may have further members that aren't given here. A pair of members is compared in the methods that have both. The methods disagree on it if two put it in opposite orders, each by more than any stated margin, and it's otherwise too close to tell if one is within that margin. Signs are counted likewise. A percentage is null where the mean size is within the margin. Agreement between methods doesn't show that they're right.", "quantities": [{"quantity": "the barrier from the lowest earlier minimum on the surface to the saddle, in eV", "methods_and_checks": ["Plane-wave PAW DFT on slabs in the DFT code, with no zero-point terms. A learned potential proposed the structures, r²SCAN+rVV10 converged them, and any other method is a single point on those. This sort of step missed our check against measurements. Against 3 measured activation energies of hydrides' and HCl's sticking on Si(001) and Ge(001), with zero-point terms added and the lowest of our mechanisms for each, r²SCAN+rVV10 was off by 0.33 eV on average (98% of their mean size), and too low in each. On the same structures the error was 0.26 eV (77%) in HSE06-D3(BJ), 0.21 eV (62%) in rev-vdW-DF2, 0.19 eV (57%) in RPBE. An apparent activation energy of sticking is only a rough measure of the saddle's energy from the gas. RPBE has no dispersion term, so can put a state that dispersion binds, as it does a large adsorbed molecule, far too high. The methods' agreement is therefore also counted without it. A value “on a cluster” is a hybrid's on the slab, corrected to the named method on a cluster that is cut from it, and so isn't independent of that hybrid's."], "members": [{"member": "(001)-2×1, at the two atoms of one dimer (bare Ge and bare Ge)", "r²SCAN+rVV10": 0.46, "HSE06-D3(BJ)": 0.55, "rev-vdW-DF2": 0.61, "RPBE": 0.52, "ωB97M-V on a cluster": 0.75}, {"member": "(110), at two bonded surface atoms (bare Ge and bare Ge)", "r²SCAN+rVV10": 0.72, "HSE06-D3(BJ)": 0.8, "rev-vdW-DF2": 0.89, "RPBE": 0.86, "ωB97M-V on a cluster": 0.96}], "agreement": {"margin": 0.03, "all methods but RPBE and ωB97M-V on a cluster": {"on_each_member's_sign": {"agree": 2, "disagree": 0}, "on_each_pair's_order": {"agree": 1, "disagree": 0}}, "all methods": {"on_each_member's_sign": {"agree": 2, "disagree": 0}, "on_each_pair's_order": {"agree": 1, "disagree": 0}}, "HSE06-D3(BJ) against r²SCAN+rVV10": {"on_each_member's_sign": {"agree": 2, "disagree": 0}, "on_each_pair's_order": {"agree": 1, "disagree": 0}, "mean_difference": 0.085, "mean_absolute_difference_as_percent_of_the_mean_size": 14.4, "mean_absolute_difference_in_changes_between_members_as_percent_of_their_mean_size": 3.8}, "rev-vdW-DF2 against r²SCAN+rVV10": {"on_each_member's_sign": {"agree": 2, "disagree": 0}, "on_each_pair's_order": {"agree": 1, "disagree": 0}, "mean_difference": 0.16, "mean_absolute_difference_as_percent_of_the_mean_size": 27.1, "mean_absolute_difference_in_changes_between_members_as_percent_of_their_mean_size": 7.7}, "RPBE against r²SCAN+rVV10": {"on_each_member's_sign": {"agree": 2, "disagree": 0}, "on_each_pair's_order": {"agree": 1, "disagree": 0}, "mean_difference": 0.1, "mean_absolute_difference_as_percent_of_the_mean_size": 16.9, "mean_absolute_difference_in_changes_between_members_as_percent_of_their_mean_size": 30.8}, "ωB97M-V on a cluster against r²SCAN+rVV10": {"on_each_member's_sign": {"agree": 2, "disagree": 0}, "on_each_pair's_order": {"agree": 1, "disagree": 0}, "mean_difference": 0.265, "mean_absolute_difference_as_percent_of_the_mean_size": 44.9, "mean_absolute_difference_in_changes_between_members_as_percent_of_their_mean_size": 19.2}}}, {"quantity": "the largest rise on the whole way from the reactants to the products, any desorption included, in eV", "methods_and_checks": ["Plane-wave PAW DFT on slabs in the DFT code, with no zero-point terms. A learned potential proposed the structures, r²SCAN+rVV10 converged them, and any other method is a single point on those. This sort of step missed our check against measurements. Against 3 measured activation energies of hydrides' and HCl's sticking on Si(001) and Ge(001), with zero-point terms added and the lowest of our mechanisms for each, r²SCAN+rVV10 was off by 0.33 eV on average (98% of their mean size), and too low in each. On the same structures the error was 0.26 eV (77%) in HSE06-D3(BJ), 0.21 eV (62%) in rev-vdW-DF2, 0.19 eV (57%) in RPBE. An apparent activation energy of sticking is only a rough measure of the saddle's energy from the gas. RPBE has no dispersion term, so can put a state that dispersion binds, as it does a large adsorbed molecule, far too high. The methods' agreement is therefore also counted without it. A value “on a cluster” is a hybrid's on the slab, corrected to the named method on a cluster that is cut from it, and so isn't independent of that hybrid's."], "members": [{"member": "(001)-2×1, at the two atoms of one dimer (bare Ge and bare Ge)", "r²SCAN+rVV10": 0.46, "HSE06-D3(BJ)": 0.55, "rev-vdW-DF2": 0.61, "RPBE": 0.73, "ωB97M-V on a cluster": 0.75}, {"member": "(110), at two bonded surface atoms (bare Ge and bare Ge)", "r²SCAN+rVV10": 0.72, "HSE06-D3(BJ)": 0.8, "rev-vdW-DF2": 0.89, "RPBE": 1.11, "ωB97M-V on a cluster": 0.96}], "agreement": {"margin": 0.03, "all methods but RPBE and ωB97M-V on a cluster": {"on_each_member's_sign": {"agree": 2, "disagree": 0}, "on_each_pair's_order": {"agree": 1, "disagree": 0}}, "all methods": {"on_each_member's_sign": {"agree": 2, "disagree": 0}, "on_each_pair's_order": {"agree": 1, "disagree": 0}}, "HSE06-D3(BJ) against r²SCAN+rVV10": {"on_each_member's_sign": {"agree": 2, "disagree": 0}, "on_each_pair's_order": {"agree": 1, "disagree": 0}, "mean_difference": 0.085, "mean_absolute_difference_as_percent_of_the_mean_size": 14.4, "mean_absolute_difference_in_changes_between_members_as_percent_of_their_mean_size": 3.8}, "rev-vdW-DF2 against r²SCAN+rVV10": {"on_each_member's_sign": {"agree": 2, "disagree": 0}, "on_each_pair's_order": {"agree": 1, "disagree": 0}, "mean_difference": 0.16, "mean_absolute_difference_as_percent_of_the_mean_size": 27.1, "mean_absolute_difference_in_changes_between_members_as_percent_of_their_mean_size": 7.7}, "RPBE against r²SCAN+rVV10": {"on_each_member's_sign": {"agree": 2, "disagree": 0}, "on_each_pair's_order": {"agree": 1, "disagree": 0}, "mean_difference": 0.33, "mean_absolute_difference_as_percent_of_the_mean_size": 55.9, "mean_absolute_difference_in_changes_between_members_as_percent_of_their_mean_size": 46.2}, "ωB97M-V on a cluster against r²SCAN+rVV10": {"on_each_member's_sign": {"agree": 2, "disagree": 0}, "on_each_pair's_order": {"agree": 1, "disagree": 0}, "mean_difference": 0.265, "mean_absolute_difference_as_percent_of_the_mean_size": 44.9, "mean_absolute_difference_in_changes_between_members_as_percent_of_their_mean_size": 19.2}}}, {"quantity": "the saddle's energy from the gas, in eV", "methods_and_checks": ["Plane-wave PAW DFT on slabs in the DFT code, with no zero-point terms. A learned potential proposed the structures, r²SCAN+rVV10 converged them, and any other method is a single point on those. This sort of step missed our check against measurements. Against 3 measured activation energies of hydrides' and HCl's sticking on Si(001) and Ge(001), with zero-point terms added and the lowest of our mechanisms for each, r²SCAN+rVV10 was off by 0.33 eV on average (98% of their mean size), and too low in each. On the same structures the error was 0.26 eV (77%) in HSE06-D3(BJ), 0.21 eV (62%) in rev-vdW-DF2, 0.19 eV (57%) in RPBE. An apparent activation energy of sticking is only a rough measure of the saddle's energy from the gas. RPBE has no dispersion term, so can put a state that dispersion binds, as it does a large adsorbed molecule, far too high. The methods' agreement is therefore also counted without it. A value “on a cluster” is a hybrid's on the slab, corrected to the named method on a cluster that is cut from it, and so isn't independent of that hybrid's."], "members": [{"member": "(001)-2×1, at the two atoms of one dimer (bare Ge and bare Ge)", "r²SCAN+rVV10": 0.05, "HSE06-D3(BJ)": -0.03, "rev-vdW-DF2": 0.22, "RPBE": 0.73, "ωB97M-V on a cluster": 0.18}, {"member": "(110), at two bonded surface atoms (bare Ge and bare Ge)", "r²SCAN+rVV10": 0.34, "HSE06-D3(BJ)": 0.25, "rev-vdW-DF2": 0.55, "RPBE": 1.11, "ωB97M-V on a cluster": 0.47}], "agreement": {"margin": 0.03, "all methods but RPBE and ωB97M-V on a cluster": {"on_each_member's_sign": {"agree": 1, "disagree": 0, "too_close_to_tell": 1}, "on_each_pair's_order": {"agree": 1, "disagree": 0}}, "all methods": {"on_each_member's_sign": {"agree": 1, "disagree": 0, "too_close_to_tell": 1}, "on_each_pair's_order": {"agree": 1, "disagree": 0}}, "HSE06-D3(BJ) against r²SCAN+rVV10": {"on_each_member's_sign": {"agree": 1, "disagree": 0, "too_close_to_tell": 1}, "on_each_pair's_order": {"agree": 1, "disagree": 0}, "mean_difference": -0.085, "mean_absolute_difference_as_percent_of_the_mean_size": 43.6, "mean_absolute_difference_in_changes_between_members_as_percent_of_their_mean_size": 3.4}, "rev-vdW-DF2 against r²SCAN+rVV10": {"on_each_member's_sign": {"agree": 2, "disagree": 0}, "on_each_pair's_order": {"agree": 1, "disagree": 0}, "mean_difference": 0.19, "mean_absolute_difference_as_percent_of_the_mean_size": 97.4, "mean_absolute_difference_in_changes_between_members_as_percent_of_their_mean_size": 13.8}, "RPBE against r²SCAN+rVV10": {"on_each_member's_sign": {"agree": 2, "disagree": 0}, "on_each_pair's_order": {"agree": 1, "disagree": 0}, "mean_difference": 0.725, "mean_absolute_difference_as_percent_of_the_mean_size": 371.8, "mean_absolute_difference_in_changes_between_members_as_percent_of_their_mean_size": 31.0}, "ωB97M-V on a cluster against r²SCAN+rVV10": {"on_each_member's_sign": {"agree": 2, "disagree": 0}, "on_each_pair's_order": {"agree": 1, "disagree": 0}, "mean_difference": 0.13, "mean_absolute_difference_as_percent_of_the_mean_size": 66.7, "mean_absolute_difference_in_changes_between_members_as_percent_of_their_mean_size": 0.0}}}, {"quantity": "the adsorption energy, in eV", "methods_and_checks": ["Plane-wave PAW DFT on slabs in the DFT code, with no zero-point terms. A learned potential proposed the structures, r²SCAN+rVV10 converged them, and any other method is a single point on those. This sort of step missed our check against measurements. Against 3 measured activation energies of hydrides' and HCl's sticking on Si(001) and Ge(001), with zero-point terms added and the lowest of our mechanisms for each, r²SCAN+rVV10 was off by 0.33 eV on average (98% of their mean size), and too low in each. On the same structures the error was 0.26 eV (77%) in HSE06-D3(BJ), 0.21 eV (62%) in rev-vdW-DF2, 0.19 eV (57%) in RPBE. An apparent activation energy of sticking is only a rough measure of the saddle's energy from the gas. RPBE has no dispersion term, so can put a state that dispersion binds, as it does a large adsorbed molecule, far too high. The methods' agreement is therefore also counted without it. A value “on a cluster” is a hybrid's on the slab, corrected to the named method on a cluster that is cut from it, and so isn't independent of that hybrid's."], "members": [{"member": "(001)-2×1, at the two atoms of one dimer (bare Ge and bare Ge)", "r²SCAN+rVV10": -0.41, "HSE06-D3(BJ)": -0.58, "rev-vdW-DF2": -0.4, "RPBE": 0.22, "ωB97M-V on a cluster": -0.57}, {"member": "(110), at two bonded surface atoms (bare Ge and bare Ge)", "r²SCAN+rVV10": -0.38, "HSE06-D3(BJ)": -0.55, "rev-vdW-DF2": -0.34, "RPBE": 0.25, "ωB97M-V on a cluster": -0.48}], "agreement": {"margin": 0.03, "all methods but RPBE and ωB97M-V on a cluster": {"on_each_member's_sign": {"agree": 2, "disagree": 0}, "on_each_pair's_order": {"agree": 0, "disagree": 0, "too_close_to_tell": 1}}, "all methods": {"on_each_member's_sign": {"agree": 0, "disagree": 2}, "on_each_pair's_order": {"agree": 0, "disagree": 0, "too_close_to_tell": 1}}, "HSE06-D3(BJ) against r²SCAN+rVV10": {"on_each_member's_sign": {"agree": 2, "disagree": 0}, "on_each_pair's_order": {"agree": 0, "disagree": 0, "too_close_to_tell": 1}, "mean_difference": -0.17, "mean_absolute_difference_as_percent_of_the_mean_size": 43.0, "mean_absolute_difference_in_changes_between_members_as_percent_of_their_mean_size": null}, "rev-vdW-DF2 against r²SCAN+rVV10": {"on_each_member's_sign": {"agree": 2, "disagree": 0}, "on_each_pair's_order": {"agree": 0, "disagree": 0, "too_close_to_tell": 1}, "mean_difference": 0.025, "mean_absolute_difference_as_percent_of_the_mean_size": 6.3, "mean_absolute_difference_in_changes_between_members_as_percent_of_their_mean_size": null}, "RPBE against r²SCAN+rVV10": {"on_each_member's_sign": {"agree": 0, "disagree": 2}, "on_each_pair's_order": {"agree": 0, "disagree": 0, "too_close_to_tell": 1}, "mean_difference": 0.63, "mean_absolute_difference_as_percent_of_the_mean_size": 159.5, "mean_absolute_difference_in_changes_between_members_as_percent_of_their_mean_size": null}, "ωB97M-V on a cluster against r²SCAN+rVV10": {"on_each_member's_sign": {"agree": 2, "disagree": 0}, "on_each_pair's_order": {"agree": 0, "disagree": 0, "too_close_to_tell": 1}, "mean_difference": -0.13, "mean_absolute_difference_as_percent_of_the_mean_size": 32.9, "mean_absolute_difference_in_changes_between_members_as_percent_of_their_mean_size": null}}}, {"quantity": "the reaction energy, in eV", "methods_and_checks": ["Plane-wave PAW DFT on slabs in the DFT code, with no zero-point terms. A learned potential proposed the structures, r²SCAN+rVV10 converged them, and any other method is a single point on those. This sort of step missed our check against measurements. Against 3 measured activation energies of hydrides' and HCl's sticking on Si(001) and Ge(001), with zero-point terms added and the lowest of our mechanisms for each, r²SCAN+rVV10 was off by 0.33 eV on average (98% of their mean size), and too low in each. On the same structures the error was 0.26 eV (77%) in HSE06-D3(BJ), 0.21 eV (62%) in rev-vdW-DF2, 0.19 eV (57%) in RPBE. An apparent activation energy of sticking is only a rough measure of the saddle's energy from the gas. RPBE has no dispersion term, so can put a state that dispersion binds, as it does a large adsorbed molecule, far too high. The methods' agreement is therefore also counted without it. A value “on a cluster” is a hybrid's on the slab, corrected to the named method on a cluster that is cut from it, and so isn't independent of that hybrid's."], "members": [{"member": "(001)-2×1, at the two atoms of one dimer (bare Ge and bare Ge)", "r²SCAN+rVV10": -1.81, "HSE06-D3(BJ)": -1.95, "rev-vdW-DF2": -1.41, "RPBE": -0.87, "ωB97M-V on a cluster": -1.91}, {"member": "(110), at two bonded surface atoms (bare Ge and bare Ge)", "r²SCAN+rVV10": -1.74, "HSE06-D3(BJ)": -1.92, "rev-vdW-DF2": -1.32, "RPBE": -0.66, "ωB97M-V on a cluster": -1.86}], "agreement": {"margin": 0.03, "all methods but RPBE and ωB97M-V on a cluster": {"on_each_member's_sign": {"agree": 2, "disagree": 0}, "on_each_pair's_order": {"agree": 0, "disagree": 0, "too_close_to_tell": 1}}, "all methods": {"on_each_member's_sign": {"agree": 2, "disagree": 0}, "on_each_pair's_order": {"agree": 0, "disagree": 0, "too_close_to_tell": 1}}, "HSE06-D3(BJ) against r²SCAN+rVV10": {"on_each_member's_sign": {"agree": 2, "disagree": 0}, "on_each_pair's_order": {"agree": 0, "disagree": 0, "too_close_to_tell": 1}, "mean_difference": -0.16, "mean_absolute_difference_as_percent_of_the_mean_size": 9.0, "mean_absolute_difference_in_changes_between_members_as_percent_of_their_mean_size": 57.1}, "rev-vdW-DF2 against r²SCAN+rVV10": {"on_each_member's_sign": {"agree": 2, "disagree": 0}, "on_each_pair's_order": {"agree": 1, "disagree": 0}, "mean_difference": 0.41, "mean_absolute_difference_as_percent_of_the_mean_size": 23.1, "mean_absolute_difference_in_changes_between_members_as_percent_of_their_mean_size": 28.6}, "RPBE against r²SCAN+rVV10": {"on_each_member's_sign": {"agree": 2, "disagree": 0}, "on_each_pair's_order": {"agree": 1, "disagree": 0}, "mean_difference": 1.01, "mean_absolute_difference_as_percent_of_the_mean_size": 56.9, "mean_absolute_difference_in_changes_between_members_as_percent_of_their_mean_size": 200.0}, "ωB97M-V on a cluster against r²SCAN+rVV10": {"on_each_member's_sign": {"agree": 2, "disagree": 0}, "on_each_pair's_order": {"agree": 1, "disagree": 0}, "mean_difference": -0.11, "mean_absolute_difference_as_percent_of_the_mean_size": 6.2, "mean_absolute_difference_in_changes_between_members_as_percent_of_their_mean_size": 28.6}}}]}